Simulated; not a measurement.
{"formula": "InAlAs2", "space_group": "P-4m2", "property": "point defect", "of": {"defect": "Al on In's site"}, "method": {"name": "HSE06 supercell at one k-point, with the atoms held where r²SCAN+rVV10 left them after a search in PBEsol, and corrected for its size", "program": "VASP 6.6.1, with our DFT code for the band gap and the permittivities, and pydefect 0.10.1 for the correction", "known_error": "This sort of defect wasn't checked systematically, but donors' levels deeper than 0.1 eV were 0.3 eV from measured ones on average, and anion vacancies' 0.5 eV."}, "notes": ["Charges from +2 to −2 were calculated, in a supercell of 48 atoms whose images lie 11.0 Å apart. There, at one mean-value k-point, away from Γ, VASP relaxed 15 defect structures with PBEsol, and then, with r²SCAN+rVV10, the best at each charge that the defect held. A relaxation stops, often at its first step in the second functional, once it is predicted to gain under 4 meV more in the first or 8 meV in the second, and that gain is counted. One that runs out of steps may have up to 50 meV left. The size correction (after Kumagai and Oba) uses a static permittivity of 12.1 to 12.3 by axis.", "VASP then ran HSE06 on one of the defect's structures and on the perfect cell, with the atoms held. Those are the states that were stable in r²SCAN or might become so, and the hybrid hasn't tested any other charge. The valence-band top is the perfect cell's highest level, moved by r²SCAN's step from its k-point to the true top, and the gap of 1.5 eV is HSE06's by our DFT code.", "An electron that might trap itself beside it wasn't sought. Only the nearest neighbours are listed, so longer bonds may be left out.", "The remaining notes are on the crystal's structure and ground state.", "The gap in r²SCAN+rVV10 is typically 20 to 30% too narrow, by our tests."], "caution": "The crystal's structure or ground state is in some doubt; see the notes after the results.", "structure": {"cell": {"a": 4.144, "c": 5.875}, "sites": [["In", "1a", 0, 0, 0], ["Al", "1c", 0.5, 0.5, 0.5], ["As", "2g", 0, 0.5, 0.2714]], "relaxed_in": "r²SCAN+rVV10", "starting_structure": "a calculated one, made by putting other elements into a structure from the Materials Project or the Crystallography Open Database and relaxing it with the learned potential PET-OMat"}, "values": {"host_band_gap_eV": 1.53, "stable_charges": [0], "transition_levels": []}, "ground_state": {"method": "r²SCAN+rVV10", "program": "our DFT code", "energy_above_hull_meV_per_atom": 12, "magnetic_order": "none"}, "notes_on_the_results": {"notes": ["The defect is neutral at every Fermi level, with no level found in the gap. No positive state was found to be stable in the gap. No negative state was found to be stable in the gap.", "Counting from the valence-band top, the study from r²SCAN+rVV10's energies, in the same gap, has no level in the gap.", "At a charge of 0, it has 4 As at 2.47 Å, where In had 4 As at 2.61 Å.", "The remaining notes are on the crystal's structure and ground state.", "Another structure of this formula, one from Alexandria in space group I-42d, lies 12 meV per atom below the crystal."]}, "run_times": {"this_property": ["Our DFT code, r²SCAN single point, 2 runs (4 atoms): 4 s (96 k-points) and 5 s (392 k-points) on 4 vCPUs (AMD EPYC).", "Our DFT code, r²SCAN single point with band energies, 3 runs (4 atoms): from 3 s (96 k-points, bands at 14 k-points) to 5 s (96 k-points, bands at 78 k-points) on 4 vCPUs (AMD EPYC), summing to 12 s.", "Our DFT code, HSE06 single point with band energies (4 atoms, 245 k-points, bands at 4 k-points): 38 s on 16 vCPUs (AMD EPYC).", "Our DFT code, r²SCAN DFPT Γ-point phonons, permittivity and Born charges with their ground state (4 atoms, 216 k-points, 1,000-point k-mesh for the density and further k-points of its own for the field's response): 79 s on 4 vCPUs (Intel Xeon 6975P-C).", "pydefect, finite-size charge corrections, 13 runs: 2 to 4 s each on 4 vCPUs (AMD EPYC), summing to 37 s.", "Its runs, timed or not, include those on the perfect crystal, and the semilocal search for the defect's structures."]}}